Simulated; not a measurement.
{"formula": "Al2O3", "space_group": "R-3c", "property": "relaxed structure and ground state", "method": {"name": "r²SCAN", "program": "dft", "in_general": "The crystal is relaxed with density functional theory in a plane-wave PAW code, using r²SCAN, a meta-GGA functional, with spin. DFT starts from a learned potential's guess (PET-MAD or PET-OMat) where that lies near the starting structure, and from the starting structure too where the guess goes far. A few collinear magnetic orders are tried wherever a moment survives, and the relaxation keeps the starting symmetry unless such an order lowers it. All this is at 0 K, for perfectly ordered crystals, without zero-point energy, spin–orbit coupling, a Hubbard U or long-range dispersion forces."}, "structure": {"cell": {"a": 4.759, "c": 12.995}, "sites": [["Al", "12c", 0, 0, 0.1481], ["O", "18e", 0.3064, 0, 0.25]], "relaxed_in": "r²SCAN", "starting_structure": "a measured one from the Crystallography Open Database", "before_relaxation": {"space_group": "R-3c", "cell": {"a": 4.758, "c": 12.99}, "sites": [["Al", "12c", 0, 0, 0.1477], ["O", "18e", 0.3062, 0, 0.25]]}}, "values": {"volume_Å3_per_atom": 8.5, "density_g_per_cm3": 3.99, "formation_energy_eV_per_atom": -3.308, "cohesive_energy_eV_per_atom": 6.45, "band_gap_eV": 7.14, "least_direct_gap_eV": 7.14, "magnetic_order": "none"}, "measured": ["Measured at 298 K: a = 4.758 Å and c = 12.990 Å (Schreyer et al., Journal of Applied Crystallography, 2014; COD 2300448). The relaxed volume is 0.1% larger. In the measured cell, the relaxed fractional coordinates put every atom within 0.01 Å of its measured place."], "notes_on_the_results": {"notes": ["Relaxed Al₂O₃: space group R-3c, 10 atoms in the primitive cell, 8.50 Å³ per atom, 3.99 g/cm³", "Neighbours: Al has 6 O (3 at 1.86 and 3 at 1.97 Å) [AlO₆ octahedron, angles 80 to 101°]. O has 4 Al (2 at 1.86 and 2 at 1.97 Å). The shortest Al–Al distance is 2.65 Å.", "Formation energy: −3.308 eV per atom, from fcc Al (space group Fm-3m) and O₂ molecules.", "Magnetism: no moments survive from a start with parallel spins.", "Band gap (r²SCAN): 7.14 eV, direct, at Γ."]}, "run_times": {"this_calculation": ["r²SCAN single point, 2 runs (10 atoms): 4 s (448 k-points) and 6 s (100 k-points, spin-polarised) on 4 vCPUs (Intel Xeon).", "r²SCAN relaxation (10 atoms, 100 k-points, 5 steps): 18 s on 4 vCPUs (Intel Xeon).", "r²SCAN single point with band energies, 2 runs (10 atoms, 100 k-points): 2 s (bands at 3 k-points) and 4 s (bands at 101 k-points) on 4 vCPUs (Intel Xeon).", "Together these used 2.3 vCPU-minutes."]}}